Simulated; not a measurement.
{"formula": "K3Ag2MnCl9", "space_group": "P-3m1", "property": "magnetic ground state among collinear orders", "method": {"name": "r²SCAN+U+rVV10 (U = 1.7 eV on Mn)", "program": "dft", "known_error": "On oxides and halides with a U in our tests, it told rightly whether a magnet has a net moment or is an antiferromagnet in 158 of 184, missed measured ordered moments by 0.3 μB on average, and gave an order to 10 of 11 that really have none. Its competing phases and elements may have used any of our builds. Put on one zero, their energies agreed within 0.13 meV per atom in nine of ten, but about one magnetic run in fifty ended in another state."}, "notes": ["The moments are spins alone, and a site's is that within a sphere whose radius is about 0.4 of its atom's shortest bond."], "caution": "Some of these results are doubtful; see the notes after them.", "structure": {"cell": {"a": 7.074, "c": 8.7}, "sites": [["K", "1a", 0, 0, 0], ["K", "2d", "1/3", "2/3", 0.3258], ["Ag", "2d", "1/3", "2/3", 0.8312], ["Mn", "1b", 0, 0, 0.5], ["Cl", "3e", 0.5, 0, 0], ["Cl", "6i", 0.1622, 0.8378, 0.6605]], "relaxed_in": "r²SCAN+U+rVV10 (U = 1.7 eV on Mn)", "starting_structure": "a calculated one from the Alexandria database"}, "values": {"magnetic_order": "antiferromagnetic", "kind_of_order_is_decided_in_this_method": true, "net_moment_μB_per_formula_unit": 0.0, "site_moments_μB": {"Ag": [0.12, -0.12], "Mn": [4.16, -4.16]}, "list_of_orders": [{"order": "the ground state's order (spins opposed in none of the Mn–Mn pairs at 7.08 Å and all at 8.70 Å)", "energy_meV_per_magnetic_atom": -87}, {"order": "spins opposed in 2/3 of the Mn–Mn pairs at 7.08 Å and none at 8.70 Å", "energy_meV_per_magnetic_atom": -21}, {"order": "parallel spins", "energy_meV_per_magnetic_atom": 0}, {"order": "spins opposed in 2/3 of the Mn–Mn pairs at 7.08 Å and all at 8.70 Å", "energy_meV_per_magnetic_atom": 6.4}]}, "ground_state": {"method": "r²SCAN+U+rVV10", "program": "dft", "energy_above_hull_meV_per_atom": 20}, "notes_on_the_results": {"notes": ["By their coarse meshes of k-points, the list's energies can be several meV off.", "Spins are parallel out to 7.07 Å, and opposed in all of the Mn–Mn pairs at 8.70 Å and in all at 11.21 Å. The spins form alternating (001) layers, 8.7 Å apart. With its spins parallel, the net moment is 3.52 μB per formula unit, which counts the spin outside the spheres too.", "This is the lowest state found from 11 collinear starts. The list's distances and energies, per Mn, are from rougher runs with fewer k-points, on the structure relaxed from parallel spins. With the two compared states relaxed and with the full k-points, this state lies 57 meV per Mn below parallel spins.", "The electrons with a U may settle in several states, and this is the lowest that a search found in this cell.", "The ground state's Fermi level lies about 0.6 eV below a gap of about 2.9 eV, with 4 holes between them for every 30 atoms.", "The crystal comes out as a metal with its U, which suits insulators: a U favours moments, and an order of charges or orbitals that would open a gap can be missed."]}}